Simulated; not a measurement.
{"formula": "Tc3Pt", "space_group": "P6_3/mmc", "property": "orbital make-up of the electronic states", "method": {"name": "r²SCAN, with Löwdin's projections of the states", "program": "our DFT code", "known_error": "In our tests on 61 crystals, our DFT code and VASP agreed within 0.05 eV on a centre and 1 point on a share nine times in ten, but another choice of orbitals often changes a share by 10 to 60% of itself, and typically moves a centre by 0.1 eV, or by 0.3 for an early metal's d and 0.7 for a metal's p."}, "notes": ["Our DFT code projects the states on free atoms' orbitals, made orthogonal by Löwdin's method, and our own script averages over energy, so counts and shares are approximate.", "A shell's centre is the mean energy of the middle 80% of its filled states, over all its element's atoms, and its marks are the means around their 10% and 90% points. Its count includes its share of the bonds, so a formally empty shell has one too.", "Energies are from the Fermi level, and states are counted down to −12 eV. A shell may have gaps between its marks, so its centre is a mean and needn't be a level. Weight in a distant band can pull a mark far out, and the centre too.", "Densities of states are of both spins, and are converged to about 5%, except beside narrow peaks and in dips. Those at the Fermi level are averaged over about 0.1 eV, so beside a steep edge they take in its tail.", "The rest of the states lies in shells that aren't named, such as most elements' outer s, or in no orbital, as between the atoms. Most metals' empty p shells aren't projected on, so their neighbours' counts and shares take in part of that weight.", "These states are calculated without spin–orbit coupling, which would split Pt 5d."], "structure": {"cell": {"a": 5.514, "c": 4.363}, "sites": [["Tc", "6h", 0.8425, 0.685, 0.25], ["Pt", "2c", "1/3", "2/3", 0.25]], "relaxed_in": "r²SCAN", "starting_structure": "a calculated one from the Materials Project"}, "values": {"filled_shells": {"Tc 4d": {"electrons_per_atom": 6.0, "centre_eV": -3.1, "lower_mark_eV": -5.9, "upper_mark_eV": -0.9}, "Pt 5d": {"electrons_per_atom": 8.8, "centre_eV": -4.44, "lower_mark_eV": -6.1, "upper_mark_eV": -1.9}}, "states_at_the_fermi_level_per_eV_per_atom": 0.34, "mean_states_per_eV_per_atom_in_ranges_from_the_fermi_level": {"−1.5 to 0 eV": 0.79, "−0.3 to 0 eV": 0.36, "0 to 0.3 eV": 0.43, "0 to 1.5 eV": 0.92}, "shares_at_the_fermi_level_percent": {"Tc 4d": 78, "Pt 5d": 7, "the rest": 14}, "states_at_the_fermi_level_per_eV_per_atom_of_its_element": {"Tc 4d": 0.36, "Pt 5d": 0.1}}, "ground_state": {"method": "r²SCAN", "program": "our DFT code", "energy_above_hull_meV_per_atom": 0, "magnetic_order": "none"}, "notes_on_the_results": {"notes": ["Within 1.5 eV of the Fermi level the density of states, per eV and atom and averaged over about 0.1 eV, is highest (1.85) at the upper end of that range. Within 1.5 eV of the Fermi level it is lowest (0.33) at −0.30 eV."]}, "run_times": {"this_property": ["Our DFT code, r²SCAN single point with density of states (8 atoms, 8×8×8 k-mesh, 2,940-point k-mesh for the density of states): 62 s on 4 vCPUs (Intel Xeon)."]}}